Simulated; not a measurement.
{"formula": "SrCa3", "space_group": "Pmm2", "property": "Bader charges", "method": {"name": "r²SCAN, with Bader's analysis of the density", "program": "our DFT code", "known_error": "In our tests on over 100 crystals, our DFT code's and VASP's mean charges of an element differed by 0.01 e in the median, and by about 0.3 e at most, in perchlorates, where our DFT code's match a calculation with all the electrons."}, "notes": ["Sites are numbered by element in the order of the structure's list, and are given only where an element's atoms differ by 0.05 e or more.", "A Bader charge is not an oxidation state: in a salt it's usually smaller, and in an alloy it also counts how the atoms share the space.", "Our own script averages the atoms' charges, and gives any maximum of the density on a bond between two like atoms of a non-metal or metalloid to those atoms."], "caution": "Some of these results are doubtful; see the notes after them.", "structure": {"cell": {"a": 4.039, "b": 6.555, "c": 7.004}, "sites": [["Sr", "1a", 0, 0, 0], ["Ca", "1b", 0, 0.5, 0.3369], ["Ca", "1c", 0.5, 0, 0.5008], ["Ca", "1d", 0.5, 0.5, 0.8288]], "relaxed_in": "r²SCAN", "starting_structure": "a calculated one from the Alexandria database"}, "values": {"mean_charges_e": null}, "ground_state": {"method": "r²SCAN", "program": "our DFT code", "energy_above_hull_meV_per_atom": 0, "magnetic_order": "ferromagnetic"}, "notes_on_the_results": {"notes": ["A run for this analysis departs from the ground state's: the energy differs by over 25 meV per atom. So one of the two isn't converged, or they are in different states. For that reason its figures, which follow, don't count as the crystal's values.", "Bader charges, in e, as each element's mean: Sr +0.73 and Ca −0.24.", "Where an element's atoms differ, their charges by site are: Ca1 +0.13, Ca2 −0.29 and Ca3 −0.57.", "The atoms' regions have mean volumes, in Å³, of: Sr 35.0 and Ca 50.1.", "The remaining notes are on the crystal's structure and ground state.", "DFT often gives a metal weak moments that the real one lacks, so this one's may not be real."]}, "run_times": {"this_property": ["Our DFT code, r²SCAN single point with Bader charges, 2 runs (4 atoms, 1,120 k-points, spin-polarised): 1.7 to 3.2 min each on 16 vCPUs (Intel Xeon)."]}}